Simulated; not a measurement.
{"formula": "Si2ON2", "space_group": "Cmc2_1", "property": "point defect", "of": {"defect": "Na on Si's site"}, "method": {"name": "r²SCAN supercell at one k-point, searched from several starting structures in PBEsol, corrected for its size, and set against HSE06's band edges, with the energies of the states that are stable or nearly so from a larger supercell of 160 atoms", "program": "VASP 6.6.1, with our DFT code for the band edges and the permittivity, and pydefect 0.10.1 for the correction", "known_error": "This sort of defect wasn't checked systematically, but donors' levels deeper than 0.1 eV were 0.4 eV from measured ones on average, and anion vacancies' 0.6 eV, and localised holes were up to 0.8 eV too deep; formation energies were 0.5 eV off for Schottky and Frenkel pairs, nearly all in halides, and a like calculation of neutral oxygen vacancies was 0.8 eV off; those tests had no larger supercell."}, "notes": ["Charges from +3 to −3 were calculated, in a supercell of 80 atoms whose images lie 10.5 Å apart. There, at one mean-value k-point, away from Γ, VASP relaxed 66 defect structures with PBEsol, and then, with r²SCAN, the best at each charge that the defect held. A relaxation stops, often at its first step in the second functional, once it is predicted to gain under 4 meV more in the first or 8 meV in the second, and that gain is counted. One that runs out of steps may have up to 50 meV left. The size correction (after Kumagai and Oba) uses a static permittivity of 5.3 to 6.4 by axis.", "The remaining notes are on the crystal's structure and ground state.", "The gap in r²SCAN is typically 20 to 30% too narrow, by our tests."], "caution": "Some of these results are doubtful; see the notes after them.", "values": {"host_band_gap_eV": 6.61, "stable_charges": null, "transition_levels": [{"charges": "-1/-2", "above_valence_band_eV": null, "below_conduction_band_eV": null}, {"charges": "-2/-3", "above_valence_band_eV": 3.54, "below_conduction_band_eV": 3.06, "kind": "hole localised at the defect"}], "formation_energy_with_fermi_level_at_valence_band_top_eV": {"-1": null, "-2": 13.57, "-3": 17.12}, "formation_energy_with_fermi_level_in_mid_gap_eV": 6.96, "growth_for_these_energies": {"favours_the_defect": "most", "chemical_potentials_from_elements_at_0_K_eV": {"Na": -1.18, "Si": -1.62}, "in_equilibrium_with": ["N₂ gas at 1000 K and 1 bar", "solid NaSiON (structure by analogy)"]}, "unpaired_electrons": {"-2": 1, "-3": 0}, "capture_of_a_carrier": {"charge_before": -2, "captures": "electron", "zero_phonon_line_eV": 3.06, "relaxation_energy_eV": 0.98, "mean_phonon_energy_meV": 99, "huang_rhys_factor": 9.9, "classical_barrier_to_nonradiative_capture_eV": 1.11, "emission_peak_if_radiative_eV": 2.08, "emission_width_at_300_K_eV": 0.75}}, "structure": {"cell": {"a": 8.885, "b": 5.501, "c": 4.856}, "sites": [["Si", "8b", 0.1768, 0.1506, 0], ["O", "4a", 0, 0.2108, 0.0513], ["N", "8b", 0.2183, 0.1241, 0.6552]], "relaxed_in": "r²SCAN", "starting_structure": "a measured one from the Crystallography Open Database"}, "ground_state": {"method": "r²SCAN", "program": "our DFT code", "energy_above_hull_meV_per_atom": 0, "magnetic_order": "none"}, "notes_on_the_results": {"notes": ["Aligned by the mean electrostatic potential, HSE06's valence-band top lies 0.71 eV below r²SCAN's, and its conduction-band bottom 0.27 eV above r²SCAN's, whose gap is 5.63 eV with the supercell's settings. Unless it is said below, a deep level stays put while those edges move, so its depth changes by that edge's shift.", "With r²SCAN, VASP also relaxed the states that are stable or nearly so in a larger supercell, of 160 atoms whose images lie 13.2 Å apart, and corrected them likewise. That changed their energies by +0.18 eV at +3, +0.04 eV at +1, −0.17 eV at −2 with the hole trapped, −0.12 eV at −2 with the hole trapped in another way and −0.33 eV at −3. The results include those changes, while the structures, the relaxation that follows a capture and any other state's energy are the first cell's. Counting from the valence-band top, the first cell alone gave (+3/+1) unsettled at 1.10 eV; (+1/−2) unsettled at 2.19 eV; (−2/−3) at 3.71 eV. A still larger cell might move (−2/−3) and the formation energy by up to as much again, either way.", "At the level (−2/−3) the hole is localised on a single N (one with 1 Na and 2 Si neighbours). Its energy is taken from the orbital that it empties, in the distorted cell with that orbital filled, since r²SCAN would spread it out, and moves with the valence-band top from r²SCAN to HSE06.", "At a charge of −3, it has 1 O at 2.00 Å and 3 N at 2.10 to 2.17 Å, where Si had 1 O at 1.62 Å and 3 N at 1.72 Å, and lies 0.3 Å off the site, and one O atom has moved 0.8 Å away from the defect's site. At a charge of +1, it has 2 O at 2.13 to 2.39 Å and 2 N at 2.46 to 2.51 Å, where Si had 1 O at 1.62 Å and 3 N at 1.72 Å (of which 3 N are now 3.10 to 3.79 Å away), and lies 3.0 Å off the site, and one N atom has moved 1.8 Å towards the defect's site, and two N have formed a bond of 1.32 Å. At a charge of +3, it has 2 O at 2.20 to 2.41 Å and 1 N at 2.64 Å, where Si had 1 O at 1.62 Å and 3 N at 1.72 Å (of which 3 N are now 3.01 to 3.92 Å away), and lies 2.5 Å off the site, and one N atom has moved 1.8 Å off its site, and two N have formed a bond of 1.31 Å. At a charge of −2 the defect has the localised hole. 76% of its orbital is on one N, with 7% on another N nearby. The first N's 2 bonds to Si, of 1.63 Å, lengthen by 0.08 Å, and its bond to Na, of 2.17 Å, lengthens by 0.11 Å.", "At a charge of −2 the defect can capture an electron from the conduction-band bottom, which frees 3.06 eV. The atoms then move, by 1.7 amu^½ Å in mass-weighted distance, and give 0.98 eV to phonons, so the emission peaks at 2.08 eV. Of that relaxation, 0.29 eV is the correction for the cell's size, mostly for the ions' polarisation beyond it. The motion and its forces are only those within the cell. By the forces that set off that motion, the phonons' mean energy is 99 meV, and so the Huang–Rhys factor is 9.9. That makes the band 0.73 eV wide at half its height in the cold, and 0.75 eV at 300 K. The two states' parabolas cross 1.1 eV up, which is the classical barrier to capture without light. Any error in HSE06's gap passes into these energies. Stiff modes rule the phonons' mean energy, so the Huang–Rhys factor is a lower bound. The electron is taken from its band's edge, though by this method it first traps itself in this crystal, by perhaps 0.17 eV, which would lower the zero-phonon line by as much. In our tests in GaN, this method's emission peaks were 0.15 to 0.9 eV too low.", "These further numbers aren't settled. States at a charge of +2, 0 and −1 aren't counted, since this method can't put a further, loosely held hole on the same footing as the trapped first one. If they are counted, then by r²SCAN's own states, at +3, +2, +1, 0, −1, −2 and −3, without the trapped one, the metastable (+3/+2) lies 1.68 eV above the valence-band top, the metastable (0/−1) lies 1.82 eV above the valence-band top, (+1/−1) lies 2.08 eV above the valence-band top and (−1/−2) lies 2.71 eV above the valence-band top.", "By this method a hole also traps itself in the perfect crystal, by 0.26 eV, so no more than the rest of its depth binds it to the defect. Whether a charge more positive than −1 is stable isn't known, since that turns on an energy that this method can't give.", "These numbers aren't settled, and are only for information. The charges that came out stable are +3, +1, −2 and −3. With the Fermi level at the valence-band top, the formation energy came out at 5.15 eV at a charge of +3, 7.22 eV at +1 and 13.32 eV or less at −1. A bound isn't a run's energy, but that of the next charge with a weakly bound carrier added. Counted from the valence-band top, the runs put the level (+3/+1) at 1.03 eV and the level (+1/−2) at 2.12 eV.", "N₂ and O₂ are taken as no richer than at 1000 K and 1 bar, and all else is at 0 K. With the Fermi level less than 0.90 eV below the conduction-band bottom its energy is below zero, so it would form until it had pushed the Fermi level back. The supercell's shape and volume were held, and the strain around this Na reaches its images, so the formation energies may be too high or too low.", "The size correction reaches 3.4 eV in the first supercell, so the energy at a charge of −3 is less sure. At a charge of +1 and +3 it has moved so far that it is really an interstitial beside a vacancy. This Na has no valence electron left to give once the defect's charge is −3, so at +1 and +3 the further holes are on the host's atoms. Only the nearest neighbours are listed, so longer bonds may be left out. HSE06 often makes so wide a gap too narrow, by a few tenths of an eV or, in the widest, by over 2 eV, so levels may lie further from one edge or both than is given, and one just inside the true gap may be missed. The edges' error also passes into the formation energies of charged states, and of those with a shallow or localised carrier.", "This defect has no settled list of stable charges in r²SCAN or HSE06, so the functionals aren't compared on those, or on whether it has donor or acceptor levels. The one level that can be compared is (−2/−3): r²SCAN, HSE06 and DD-RSH-CAM put it 54%, 46% and 52% of the way up their gaps, and differ by 8% of the gap. Levels that aren't settled in r²SCAN or HSE06 are left out of this comparison, and the functionals may differ more on those. These results aren't independent: each hybrid starts from r²SCAN's structures and spins and tries no other charge, and r²SCAN takes HSE06's band edges.", "Across a series of dopants on Si's site in this crystal, r²SCAN, HSE06 and DD-RSH-CAM mostly agree on the trend of the levels that all three give as values. Among 9 dopants, 36 pairs of those levels have the same charges and lie at least 5% of the gap apart in some functional, and all three put 34 of these pairs in the same order. That leaves out any level that one of them doesn't settle, on which they may agree less. On whether a dopant can turn positive, negative, both or neither anywhere in the gap, they agree for 6 of the 7 whose stable charges all three give."]}, "run_times": {"this_property": ["Our DFT code, r²SCAN single point (10 atoms, 72 k-points): 4 s on 4 vCPUs (AMD EPYC).", "Our DFT code, HSE06 single point with band energies (10 atoms, 60 k-points, bands at 2 k-points): 28 s on 16 vCPUs (AMD EPYC).", "Our DFT code, r²SCAN single point with band energies (10 atoms, 180 k-points, bands at 4 k-points): 5 s on 4 vCPUs (AMD EPYC).", "Our DFT code, r²SCAN DFPT Γ-point phonons, permittivity and Born charges with their ground state (10 atoms, 72 k-points, further k-points of its own for the field's response): 14 s on 16 vCPUs (AMD EPYC).", "pydefect, finite-size charge corrections, 81 runs: 1 to 4 s each on 4 vCPUs, summing to 3.2 min.", "Its runs, timed or not, include those on the perfect crystal, and any on an element, but not those behind its hull of competing phases."]}}